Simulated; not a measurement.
{"formula": "Zr3CoGa", "space_group": "C2/m", "property": "orbital make-up of the electronic states", "method": {"name": "r²SCAN, with Löwdin's projections of the states", "program": "our DFT code", "known_error": "In our tests on 61 crystals, our DFT code and VASP agreed within 0.05 eV on a centre and 1 point on a share nine times in ten, but another choice of orbitals often changes a share by 10 to 60% of itself, and typically moves a centre by 0.1 eV, or by 0.3 for an early metal's d and 0.7 for a metal's p."}, "notes": ["Our DFT code projects the states on free atoms' orbitals, made orthogonal by Löwdin's method, and our own script averages over energy, so counts and shares are approximate.", "A shell's centre is the mean energy of the middle 80% of its filled states, over all its element's atoms, and its marks are the means around their 10% and 90% points. Its count includes its share of the bonds, so a formally empty shell has one too.", "Energies are from the Fermi level, and states are counted down to −12 eV, or −17 for Zr 4d, Ga 4s and Ga 4p. A shell may have gaps between its marks, so its centre is a mean and needn't be a level. Weight in a distant band can pull a mark far out, and the centre too.", "Densities of states are of both spins, and are converged to about 5%, except beside narrow peaks and in dips. Those at the Fermi level are averaged over about 0.1 eV, so beside a steep edge they take in its tail.", "The rest of the states lies in shells that aren't named, such as most elements' outer s, or in no orbital, as between the atoms. Most metals' empty p shells aren't projected on, so their neighbours' counts and shares take in part of that weight.", "The remaining notes are on the crystal's structure and ground state.", "r²SCAN puts the magnetic metals Cr, Fe and Co too low in energy beside many of their compounds, so one that has been made can seem unstable, most of all where that element is among its competing phases.", "r²SCAN can give a metal moments that are too large, or that the real one lacks, and can choose the wrong order."], "caution": "The crystal's structure or ground state is in some doubt; see the notes after the results.", "structure": {"cell": {"a": 9.368, "b": 5.935, "c": 7.593, "beta": 114.09}, "sites": [["Zr", "4i", 0.0122, 0, 0.2225], ["Zr", "4i", 0.293, 0, 0.6663], ["Zr", "4i", 0.3054, 0, 0.1317], ["Co", "4g", 0, 0.3098, 0], ["Ga", "4h", 0, 0.2892, 0.5]], "relaxed_in": "r²SCAN", "starting_structure": "a calculated one from the Alexandria database"}, "values": {"filled_shells": {"Zr 4d": {"electrons_per_atom": 3.1, "centre_eV": -1.7, "lower_mark_eV": -3.9, "upper_mark_eV": -0.3}, "Co 3d": {"electrons_per_atom": 7.9, "centre_eV": -2.21, "lower_mark_eV": -3.4, "upper_mark_eV": -0.9}, "Ga 4s": {"electrons_per_atom": 1.1, "centre_eV": -6.66, "lower_mark_eV": -8.3, "upper_mark_eV": -3.2}, "Ga 4p": {"electrons_per_atom": 2.5, "centre_eV": -2.35, "lower_mark_eV": -5.4, "upper_mark_eV": -0.7}}, "states_at_the_fermi_level_per_eV_per_atom": 0.94, "mean_states_per_eV_per_atom_in_ranges_from_the_fermi_level": {"−1.5 to 0 eV": 1.02, "−0.3 to 0 eV": 0.96, "0 to 0.3 eV": 0.88, "0 to 1.5 eV": 0.9}, "shares_at_the_fermi_level_percent": {"Zr 4d": 70, "Co 3d": 13, "Ga 4p": 5, "Ga 4s": 1, "the rest": 11}, "states_at_the_fermi_level_per_eV_per_atom_of_its_element": {"Zr 4d": 1.09, "Co 3d": 0.59, "Ga 4s": 0.036, "Ga 4p": 0.24}}, "ground_state": {"method": "r²SCAN", "program": "our DFT code", "energy_above_hull_meV_per_atom": 147, "magnetic_order": "antiferromagnetic", "kind_of_order_is_decided_in_this_method": false}, "notes_on_the_results": {"notes": ["Within 1.5 eV of the Fermi level the density of states, per eV and atom and averaged over about 0.1 eV, is highest (1.22) at −1.15 eV. Within 1.5 eV of the Fermi level it is lowest (0.75) at the upper end of that range.", "The remaining notes are on the crystal's structure and ground state.", "The magnetic order is undecided, since the lowest states are too close to rank with confidence."]}, "run_times": {"this_property": ["Our DFT code, r²SCAN single point with density of states (20 atoms, 120 k-points, 880-point k-mesh for the density of states, spin-polarised): 8.2 min on 16 vCPUs (Intel Xeon)."]}}